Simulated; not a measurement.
{"material": "amorphous Si₆₂Al₃₈ oxynitride with 6% N", "family": "silicate glasses and oxynitrides", "design": {"base": "Si", "second": "Al", "second_percent": 38, "third": null, "third_percent": 0, "fourth": null, "fourth_percent": 0, "nitrogen": 6}, "nominal_atomic_percent": {"Al": 13.78, "N": 3.82, "O": 59.91, "Si": 22.49}, "method": "One cell of this glass, which learned potentials quenched from the melt and DFT then relaxed. One cell's values scatter about the glass's. Springs kept the hot anions from pairing. So fast a quench leaves more disorder than a real glass has, and the composition may really crystallise or unmix. VASP then calculated the cells in r²SCAN+rVV10 at one k-point, without spin. A cell counts as relaxed if no force is over 0.15 eV/Å. A learned potential proposes how the ions follow a strain or a field, and directions in which it slides are pinned. That can leave one cell's modulus a fifth too high. The moduli are Voigt's averages, an upper bound. Neighbours are counted within 1.32 times the cation's usual distance to its three nearest anions, and their means are over the cations. The mean bond length averages each kind of bond's median. The formation energy is from the elements' crystals and molecules, whose runs had their own cutoff and k-meshes, with no correction. The electrons' responses are plain r²SCAN's. The spectrum is of independent electrons on a finer mesh, with the empty bands raised by HSE06's shift. Tauc's line is fitted where α is 30,000 to 200,000 per cm, and no gap is given where it ends well below the cells' lowest transitions. The index is at 633 nm, from ε∞ in a finite field, with that spectrum's dispersion.", "check_against_measurements": {"summary": "Against measurements on dense films and bulk glasses of oxides and oxynitrides, this method's mean error, and its root-mean-square error in a change, were: density 1% low and 5% (45 cases); Young's modulus 18% low and 21% (29 cases); index 1% high and 3% (34 cases); dielectric constant κ 3% low and 37% (76 cases); Tauc gap 13% low and 23% (31 cases, and 1 with no value). Over amorphous materials of all sorts, they were 1% high and 2% for 50 bond lengths, and 1% high and 13% for 53 coordination numbers. No formation energy or thermal conductivity was compared.", "properties": {"density": {"bar": "met", "least_change_taken_as_resolved": "12%"}, "Young's modulus": {"bar": "missed, with an error in a change of 21% (23% among films), against a bar of 11% and 64% for predicting no change", "least_change_taken_as_resolved": "26%"}, "refractive index": {"bar": "missed, with an error in a change of 4.1% among films, against a bar of 3.5% and 19% for predicting no change", "least_change_taken_as_resolved": "7%"}, "dielectric constant κ": {"bar": "missed, with an error in a change of 37% (45% among films), against a bar of 15% and 90% for predicting no change", "least_change_taken_as_resolved": "57%"}, "Tauc gap": {"bar": "missed, with an error in a change of 23%, against a bar of 9% and 39% for predicting no change", "least_change_taken_as_resolved": "26%"}, "mean bond length": {"bar": "missed, with an error in a change of 2.7% among films, against a bar of 2% and 22% for predicting no change", "least_change_taken_as_resolved": "4%"}, "mean coordination number": {"bar": "missed, with an error in a change of 13% (15% among films), against a bar of 10% and 69% for predicting no change", "least_change_taken_as_resolved": "17%"}}}, "atoms_in_the_cell": {"Al": 14, "N": 4, "O": 61, "Si": 23}, "density_g_per_cm3": 2.47, "youngs_modulus_gpa": 78.544, "mean_coordination": 4.027, "mean_bond_length_angstrom": 1.695, "formation_energy_ev_per_atom": -2.871, "static_dielectric_constant": 4.972, "refractive_index": 1.551, "tauc_gap_ev": 5.675, "bulk_modulus_gpa": 47.503, "shear_modulus_gpa": 32.074, "electronic_dielectric_constant": 2.375, "hse06_gap_between_levels_at_gamma_ev": 5.265, "failures": [], "structure_from_the_learned_potential": {"cubic_cell_side_angstrom": 11.174, "positions_angstrom": {"Al": [[0.734, 9.558, 3.08], [10.209, 7.244, 7.655], [7.023, 11.027, 10.445], [3.251, 5.171, 3.816], [6.115, 3.431, 3.58], [4.289, 7.095, 5.766], [4.35, 0.308, 1.163], [1.235, 8.744, 6.123], [1.9, 0.73, 7.28], [6.668, 2.109, 0.726], [6.141, 6.072, 3.787], [8.181, 8.021, 10.347], [7.931, 5.763, 8.734], [7.329, 7.915, 6.144]], "N": [[2.409, 5.287, 2.053], [4.643, 6.459, 7.554], [3.341, 7.595, 1.073], [2.123, 3.525, 3.908]], "O": [[4.957, 4.748, 3.463], [8.068, 9.713, 10.268], [9.066, 7.46, 0.582], [6.74, 6.97, 2.491], [6.418, 8.366, 7.581], [5.986, 8.518, 0.541], [3.184, 8.538, 6.104], [9.264, 7.48, 5.971], [3.525, 10.954, 7.678], [5.738, 10.894, 9.281], [1.755, 10.45, 6.178], [10.554, 5.545, 7.637], [9.297, 11.077, 4.122], [6.722, 6.783, 9.599], [0.978, 1.068, 8.621], [10.698, 9.185, 1.932], [5.005, 8.969, 2.834], [0.4, 8.239, 7.477], [8.02, 4.156, 9.322], [9.877, 1.534, 2.235], [1.787, 5.994, 10.509], [0.05, 6.029, 5.114], [6.733, 0.309, 4.089], [3.735, 6.989, 3.856], [0.821, 3.581, 9.656], [4.33, 0.673, 2.872], [2.264, 1.78, 5.991], [5.588, 1.227, 7.176], [0.484, 6.937, 1.306], [7.647, 9.333, 5.215], [3.47, 1.694, 0.577], [7.144, 3.146, 6.47], [0.758, 3.77, 6.247], [9.844, 2.281, 8.979], [2.478, 4.871, 8.147], [9.725, 7.129, 3.184], [7.591, 5.726, 6.972], [4.458, 10.787, 5.24], [3.83, 10.066, 0.315], [9.039, 7.203, 8.947], [2.387, 9.116, 3.176], [7.74, 1.596, 10.444], [4.483, 8.162, 9.649], [0.665, 0.055, 3.341], [4.606, 3.702, 7.014], [3.282, 3.985, 10.46], [5.606, 3.069, 10.946], [7.171, 4.703, 4.457], [9.407, 4.22, 5.686], [0.237, 8.566, 4.652], [6.105, 0.418, 0.733], [3.987, 1.805, 9.181], [0.342, 3.446, 1.628], [6.887, 2.711, 2.3], [5.991, 7.119, 5.186], [7.589, 9.526, 2.581], [3.315, 5.514, 5.668], [9.314, 3.26, 0.261], [11.031, 2.027, 4.614], [5.317, 2.256, 4.806], [0.05, 1.507, 11.064]], "Si": [[10.796, 4.872, 6.219], [5.629, 2.628, 6.442], [4.376, 8.589, 0.04], [4.111, 2.63, 10.629], [1.266, 2.707, 5.129], [5.181, 0.621, 4.173], [2.047, 4.627, 9.682], [5.533, 7.445, 8.603], [10.498, 0.867, 3.59], [10.453, 2.384, 1.01], [4.794, 0.631, 8.452], [3.763, 5.087, 7.219], [7.862, 4.496, 5.949], [3.4, 10.159, 6.207], [10.305, 7.301, 4.666], [7.86, 10.32, 4.001], [0.185, 2.092, 9.542], [6.421, 8.493, 2.123], [1.6, 3.925, 2.409], [10.23, 7.677, 1.653], [8.691, 2.865, 9.957], [3.574, 8.179, 2.706], [2.003, 6.478, 0.89]]}}, "structure_relaxed_by_dft": {"cubic_cell_side_angstrom": 11.139, "positions_angstrom": {"Al": [[0.725, 9.53, 3.08], [10.19, 7.208, 7.66], [7.003, 10.974, 10.427], [3.242, 5.152, 3.797], [6.108, 3.417, 3.566], [4.28, 7.06, 5.74], [4.316, 0.327, 1.162], [1.238, 8.711, 6.11], [1.916, 0.723, 7.264], [6.649, 2.105, 0.716], [6.104, 6.057, 3.76], [8.139, 7.985, 10.317], [7.884, 5.75, 8.705], [7.314, 7.872, 6.13]], "N": [[2.392, 5.284, 2.051], [4.622, 6.434, 7.527], [3.337, 7.58, 1.065], [2.118, 3.512, 3.894]], "O": [[4.942, 4.716, 3.44], [8.067, 9.678, 10.235], [9.012, 7.418, 0.59], [6.712, 6.961, 2.472], [6.392, 8.352, 7.553], [5.963, 8.522, 0.519], [3.176, 8.494, 6.076], [9.244, 7.44, 5.973], [3.528, 10.897, 7.655], [5.724, 10.833, 9.264], [1.753, 10.416, 6.157], [10.537, 5.511, 7.636], [9.291, 11.031, 4.122], [6.683, 6.774, 9.576], [0.962, 1.048, 8.583], [10.626, 9.164, 1.955], [4.994, 8.97, 2.82], [0.419, 8.194, 7.466], [7.965, 4.141, 9.278], [9.835, 1.551, 2.247], [1.749, 5.985, 10.478], [0.077, 6.005, 5.108], [6.73, 0.311, 4.084], [3.761, 6.961, 3.833], [0.815, 3.556, 9.643], [4.313, 0.694, 2.866], [2.314, 1.77, 5.98], [5.581, 1.217, 7.169], [0.474, 6.932, 1.319], [7.637, 9.269, 5.176], [3.451, 1.728, 0.583], [7.129, 3.143, 6.464], [0.78, 3.735, 6.249], [9.803, 2.278, 8.924], [2.425, 4.88, 8.101], [9.683, 7.086, 3.192], [7.568, 5.725, 6.944], [4.465, 10.741, 5.222], [3.797, 10.062, 0.305], [9.0, 7.17, 8.928], [2.372, 9.072, 3.188], [7.713, 1.576, 10.402], [4.446, 8.164, 9.599], [0.687, 0.072, 3.299], [4.575, 3.679, 7.005], [3.29, 4.007, 10.383], [5.599, 3.061, 10.884], [7.15, 4.692, 4.437], [9.393, 4.21, 5.665], [0.233, 8.544, 4.644], [6.073, 0.42, 0.731], [3.958, 1.784, 9.152], [0.346, 3.437, 1.588], [6.886, 2.703, 2.285], [5.98, 7.083, 5.173], [7.581, 9.514, 2.547], [3.3, 5.487, 5.638], [9.273, 3.255, 0.243], [11.012, 2.005, 4.632], [5.313, 2.25, 4.797], [0.016, 1.477, 11.023]], "Si": [[10.787, 4.843, 6.214], [5.613, 2.619, 6.433], [4.345, 8.585, 0.026], [4.093, 2.643, 10.58], [1.292, 2.683, 5.122], [5.176, 0.618, 4.162], [2.019, 4.628, 9.641], [5.497, 7.432, 8.57], [10.478, 0.868, 3.586], [10.406, 2.374, 1.004], [4.782, 0.61, 8.437], [3.732, 5.069, 7.196], [7.847, 4.488, 5.924], [3.398, 10.111, 6.178], [10.278, 7.272, 4.668], [7.854, 10.28, 3.983], [0.174, 2.073, 9.505], [6.405, 8.487, 2.101], [1.57, 3.933, 2.413], [10.174, 7.652, 1.664], [8.649, 2.853, 9.905], [3.571, 8.158, 2.698], [1.987, 6.473, 0.889]]}}, "run_times": ["melt and quench on the learned potential PET-MAD-S 1.6 (with VASP's single points, to correct its pressure), 6 runs (102 atoms): 4,961 to 6,926 s each on 4 vCPUs (AMD EPYC).", "r²SCAN+rVV10 relaxation in VASP, 6 runs (102 atoms): 308 to 560 s each on 16 vCPUs (AMD EPYC).", "r²SCAN response to a field in VASP, 4 runs (102 atoms): 523 to 1,466 s each on 16 vCPUs (AMD EPYC, Intel Xeon).", "r²SCAN response to a field in VASP (again, by damped steps, as the Born charges had missed their sum rule), 4 runs (102 atoms): 1,417 to 3,147 s each on 16 vCPUs (AMD EPYC).", "r²SCAN+rVV10 force constants in VASP, 4 runs (102 atoms): 395 to 1,579 s each on 16 vCPUs (AMD EPYC, Intel Xeon).", "r²SCAN+rVV10 elastic constants in VASP, 6 runs (102 atoms): 931 to 1,757 s each on 16 vCPUs (AMD EPYC, Intel Xeon).", "HSE06 levels in VASP, 4 runs (102 atoms): 133 to 199 s each on 16 vCPUs (AMD EPYC).", "r²SCAN optical spectrum in VASP, 4 runs (102 atoms): 485 to 870 s each on 16 vCPUs (AMD EPYC)."]}